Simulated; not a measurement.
{"formula": "Sr2CaMoO6", "space_group": "Pmmn", "property": "band gap", "method": {"name": "HSE06, without phonons or spin–orbit coupling, but for the values that name the coupling", "program": "dft", "known_error": "In our tests on 25 oxides of early transition metals to which it gave 2 to 4 eV, HSE06 missed the measured gap, mostly an edge of absorption, by 0.4 eV on average, and was usually too wide."}, "notes": ["HSE06's band edges were sought on its k-mesh, at points where the ground state's bands lie at or near their edges, and where its own levels pointed to a narrower gap. So a place that symmetry doesn't fix is usually taken from those bands, and is only rough.", "Coordinates of k are in the reciprocal axes of the conventional cell.", "The remaining notes are on the crystal's structure and ground state.", "A real form can lie above another if it is made at high pressure or temperature. DFT can also misrank two forms, as r²SCAN puts rutile above anatase, and hcp Co above bcc."], "values": {"band_gap_eV": 3.4, "gap_type": "indirect", "valence_top_at": "Γ", "conduction_bottom_at": "near k = (0.46, 0, 0.49)", "least_direct_gap_eV": 3.51, "least_direct_gap_at": "Γ", "band_gap_with_spin_orbit_eV": 3.4}, "measured": ["Measured on Sr2CaMoO6 (P21/c): band gap 2.7 eV (powder, diffuse reflectance).", "Measured on Sr2CaMoO6 (P21/c): optical gap 2.7 eV (at room temperature, from the onset of optical absorption)."], "structure": {"origin_choice": 2, "cell": {"a": 5.759, "b": 8.22, "c": 6.008}, "sites": [["Sr", "4e", 0.25, 0.0132, 0.2032], ["Ca", "2a", 0.25, 0.25, 0.7278], ["Mo", "2b", 0.25, 0.75, 0.7587], ["O", "4e", 0.25, 0.5188, 0.7787], ["O", "4f", 0.5058, 0.25, 0.4443], ["O", "4f", 0.5202, 0.25, 0.9976]], "relaxed_in": "r²SCAN", "starting_structure": "a calculated one from the Materials Project"}, "ground_state": {"method": "r²SCAN", "program": "dft", "energy_above_hull_meV_per_atom": 63, "band_gap_eV": 2.42, "magnetic_order": "none"}, "notes_on_the_results": {"notes": ["Spin–orbit coupling doesn't change the gap in r²SCAN on this structure, and so is taken not to change HSE06's.", "The remaining notes are on the crystal's structure and ground state.", "The crystal's relaxation began in space group Pmm2 with 20 atoms in the primitive cell, and ended within 0.03 Å of the higher symmetry of space group Pmmn.", "The crystal lies 63 meV per atom above another structure of this formula, a measured one (COD 1536764) in space group P2_1/c."]}, "run_times": {"this_property": ["HSE06 single point with band energies (20 atoms, 32 k-points, bands at 2 k-points): 41 s on 16 vCPUs (AMD EPYC).", "r²SCAN+SOC single point with band energies (20 atoms, 36 k-points, with a search for the band edges): 4.0 min on 16 vCPUs (AMD EPYC).", "Together these used 74 vCPU-minutes.", "Of these, the runs added for a study of the band edges with spin–orbit coupling used 63 vCPU-minutes."]}}